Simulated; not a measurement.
{"formula": "BaPd6As2", "space_group": "P4/mmm", "property": "orbital make-up of the electronic states", "method": {"name": "r²SCAN, with Löwdin's projections of the states", "program": "our DFT code", "known_error": "In our tests on 61 crystals, our DFT code and VASP agreed within 0.05 eV on a centre and 1 point on a share nine times in ten, but another choice of orbitals often changes a share by 10 to 60% of itself, and typically moves a centre by 0.1 eV, or by 0.3 for an early metal's d and 0.7 for a metal's p."}, "notes": ["Our DFT code projects the states on free atoms' orbitals, made orthogonal by Löwdin's method, and our own script averages over energy, so counts and shares are approximate.", "A shell's centre is the mean energy of the middle 80% of its filled states, over all its element's atoms, and its marks are the means around their 10% and 90% points. Its count includes its share of the bonds, so a formally empty shell has one too.", "Energies are from the Fermi level, and states are counted down to −12 eV, or −17 for Ba 5p, As 4s and As 4p. A shell may have gaps between its marks, so its centre is a mean and needn't be a level. Weight in a distant band can pull a mark far out, and the centre too.", "Densities of states are of both spins, and are converged to about 5%, except beside narrow peaks and in dips. Those at the Fermi level are averaged over about 0.1 eV, so beside a steep edge they take in its tail.", "The rest of the states lies in shells that aren't named, such as most elements' outer s, or in no orbital, as between the atoms. Most metals' empty p shells aren't projected on, so their neighbours' counts and shares take in part of that weight.", "The empty d shell of Ba is projected on for the shares, and not for the counts.", "The d shell of Ba is wide enough to take in part of the neighbours' states, so its weight at the Fermi level can be too high.", "These states are calculated without spin–orbit coupling, which would split Ba 5p."], "structure": {"cell": {"a": 4.202, "c": 9.711}, "sites": [["Ba", "1a", 0, 0, 0], ["Pd", "1b", 0, 0, 0.5], ["Pd", "1d", 0.5, 0.5, 0.5], ["Pd", "4i", 0, 0.5, 0.3134], ["As", "2h", 0.5, 0.5, 0.1865]], "relaxed_in": "r²SCAN", "starting_structure": "a calculated one from the Alexandria database"}, "values": {"filled_shells": {"Ba 5p": {"electrons_per_atom": 6.0, "centre_eV": -13.98, "lower_mark_eV": -14.3, "upper_mark_eV": -13.2}, "Pd 4d": {"electrons_per_atom": 9.3, "centre_eV": -2.76, "lower_mark_eV": -4.8, "upper_mark_eV": -0.8}, "As 4s": {"electrons_per_atom": 1.7, "centre_eV": -11.53, "lower_mark_eV": -12.5, "upper_mark_eV": -6.0}, "As 4p": {"electrons_per_atom": 3.8, "centre_eV": -3.76, "lower_mark_eV": -5.6, "upper_mark_eV": -0.7}}, "states_at_the_fermi_level_per_eV_per_atom": 0.65, "mean_states_per_eV_per_atom_in_ranges_from_the_fermi_level": {"−1.5 to 0 eV": 1.08, "−0.3 to 0 eV": 0.73, "0 to 0.3 eV": 0.61, "0 to 1.5 eV": 0.44}, "shares_at_the_fermi_level_percent": {"Pd 4d": 60, "As 4p": 23, "Ba 5d": 8, "As 4s": 1, "the rest": 9}, "states_at_the_fermi_level_per_eV_per_atom_of_its_element": {"Ba 5d": 0.45, "Pd 4d": 0.58, "As 4s": 0.036, "As 4p": 0.66}}, "ground_state": {"method": "r²SCAN", "program": "our DFT code", "energy_above_hull_meV_per_atom": 76, "magnetic_order": "none"}, "notes_on_the_results": {"notes": ["Within 1.5 eV of the Fermi level the density of states, per eV and atom and averaged over about 0.1 eV, is highest (1.54) at −0.70 eV. Within 1.5 eV of the Fermi level it is lowest (0.27) at +1.05 eV."]}, "run_times": {"this_property": ["Our DFT code, r²SCAN single point with density of states, 2 runs (9 atoms, 324 k-points, 1,792-point k-mesh for the density of states): 13 s each on 16 vCPUs (AMD EPYC).", "Of these, the runs added for the analysis of the shells (methods run: r²SCAN) used 3.5 vCPU-minutes.", "Of these, the runs added for the analysis of the Fermi level (methods run: r²SCAN) used 3.5 vCPU-minutes.", "A calculation may also rest on runs that weren't added for it."]}}